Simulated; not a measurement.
{"formula": "CsYCoSe3", "space_group": "Cmcm", "property": "electric field gradients and quadrupole couplings", "method": {"name": "r²SCAN+rVV10", "program": "dft", "known_error": "In our tests on 74 crystals, none a known magnet or with a U, 83 quadrupole couplings lay typically 10% from the measured ones, but small ones can be far off, and in four salts with nearly degenerate d orbitals Fe's Mössbauer splittings were mostly 1.6 to 3 times too large."}, "notes": ["The gradients are for atoms at rest. Vzz is the tensor's principal value of largest size. A coupling is the size of eQVzz/h, for the isotope's tabulated quadrupole moment Q (Stone, IAEA, INDC(NDS)-0833, 2021). A site's number counts its element's sites in the structure's order.", "The gradients are those of the magnetic state, whose order, uneven filling of the orbitals or slight distortion can give a site a gradient or an asymmetry that the structure's symmetry forbids. Where it makes a site's atoms differ, the largest is given. An NQR line leaves out the hyperfine field of that order, which would split it.", "The remaining notes are on the crystal's structure and ground state.", "Without a U, the gap in r²SCAN+rVV10 of a compound with moments on an open d shell can be several times too narrow.", "r²SCAN+rVV10 can choose the wrong magnetic order, or give one to a crystal that really has none."], "caution": "Some of these results are doubtful; see the notes after them.", "structure": {"cell": {"a": 4.099, "b": 15.787, "c": 10.842}, "sites": [["Cs", "4c", 0, 0.2598, 0.25], ["Y", "4a", 0, 0, 0], ["Co", "4c", 0, 0.5355, 0.25], ["Se", "4c", 0, 0.9468, 0.25], ["Se", "8f", 0, 0.3819, 0.5633]], "relaxed_in": "r²SCAN+rVV10", "starting_structure": "a calculated one from the Alexandria database"}, "values": {"sites": {"Cs": {"Vzz_1e21_V_per_m2": 5.73, "asymmetry": 0.67, "isotope": "133Cs", "quadrupole_coupling_size_MHz": 0.475, "highest_NQR_line_MHz": 0.097}, "Y": {"Vzz_1e21_V_per_m2": 3.1, "asymmetry": 0.18}, "Co": {"Vzz_1e21_V_per_m2": -1.45, "asymmetry": 0.91, "Vzz_axis": "along c", "isotope": "59Co", "quadrupole_coupling_size_MHz": 14.7, "highest_NQR_line_MHz": 2.87}, "Se1": {"Vzz_1e21_V_per_m2": 9.85, "asymmetry": 0.43}, "Se2": {"Vzz_1e21_V_per_m2": 10.7, "asymmetry": 0.21}}}, "ground_state": {"method": "r²SCAN+rVV10", "program": "dft", "energy_above_hull_meV_per_atom": 0, "magnetic_order": "antiferromagnetic"}, "notes_on_the_results": {"notes": ["By Löwdin's projections, Co's d orbitals hold 7.50 electrons, and dxy + dx²−y² − (dxz + dyz)/2 − dz² is +0.03, with z along the axis of Vzz. These counts move charge from anions to cations, so they compare only between sites with like neighbours, and to about 0.03 electron. A positive imbalance makes Vzz more positive, but uneven p orbitals, which aren't counted, often outweigh it.", "Where the asymmetry is near 1, Vzz's sign and axis say little."]}, "run_times": {"this_property": ["r²SCAN+rVV10 single point with electric field gradients (24 atoms, 60 k-points, spin-polarised): 1.9 min on 16 vCPUs (AMD EPYC).", "r²SCAN+rVV10 single point (24 atoms, 60 k-points, spin-polarised): 2.5 min on 16 vCPUs (AMD EPYC).", "Together these used 70 vCPU-minutes."]}}